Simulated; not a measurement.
{"formula": "BaTbNpO6", "space_group": "P-31c", "property": "band gap", "method": {"name": "HSE06, without phonons or spin–orbit coupling, but for the values that name the coupling", "program": "our DFT code", "known_error": "In our three tests on gaps that end in an empty f level, HSE06 without spin–orbit coupling lay 0 to 1.1 eV above the measured optical gap."}, "notes": ["HSE06's band edges were sought on its k-mesh, at points where the ground state's bands lie at or near their edges, and where its own levels pointed to a narrower gap. So a place that symmetry doesn't fix is usually taken from those bands, and is only rough.", "Real 4f levels can lie within the gap, and absorb light below it.", "Coordinates of k are in the reciprocal axes of the conventional cell.", "The remaining notes are on the crystal's structure and ground state.", "Tb is calculated as trivalent, with its 4f electrons held in the core, so their moment and levels are left out. Its PAW file is pslibrary's, regenerated with an added f projector that was set by agreement with VASP.", "The ground state's values with spin–orbit coupling are our DFT code's without it, plus the changes that VASP finds in r²SCAN, since our DFT code can't add it with our PAW files that hold 4f electrons in the core."], "caution": "The crystal's structure or ground state is in some doubt; see the notes after the results.", "structure": {"cell": {"a": 5.862, "c": 10.762}, "sites": [["Ba", "2b", 0, 0, 0], ["Tb", "2c", "1/3", "2/3", 0.25], ["Np", "2d", "2/3", "1/3", 0.25], ["O", "12i", 0.0321, 0.3927, 0.6482]], "relaxed_in": "r²SCAN", "starting_structure": "a calculated one from the Alexandria database"}, "values": {"band_gap_eV": 3.2, "gap_type": "indirect, but nearly direct", "valence_top_at": "near k = (0.33, 0.33, 0.01)", "conduction_bottom_at": "Γ", "least_direct_gap_eV": 3.23, "least_direct_gap_at": "near k = (0.33, 0.33, 0.01)", "band_gap_with_spin_orbit_eV": 2.85, "least_direct_gap_with_spin_orbit_eV": 2.88}, "ground_state": {"method": "r²SCAN", "program": "our DFT code", "energy_above_hull_meV_per_atom": 96, "band_gap_eV": 1.52, "band_gap_with_spin_orbit_eV": 1.17, "magnetic_order_without_4f_moments": "none"}, "notes_on_the_results": {"notes": ["The gap with spin–orbit coupling is HSE06's, less the 0.35 eV that the coupling takes from the gap in VASP's r²SCAN on this structure. That is only an estimate, and may be too wide, since VASP's band edges weren't searched for. The least direct gap with it is estimated in the same way. The coupling can't be added in our DFT code, since our PAW files with 4f electrons in the core are only scalar-relativistic.", "The remaining notes are on the crystal's structure and ground state.", "Tb's filled 4f level can really lie above the anions' bands, and narrow the gap greatly. Tb₂O₃'s measured optical gap is 3.8 eV (quoted by Gillen et al., arXiv:1208.0503), while in our test HSE06 gave 5.1 with Tb's 4f shell frozen. Tb is really tetravalent in oxides such as Na₂TbO₃, but is held trivalent here. By this crystal's formula, its anions need more than three electrons from each Tb, so it may really hold Tb⁴⁺, with another gap, a smaller volume and a lower energy.", "The ground state's band edges weren't searched for again with spin–orbit coupling, so its gap with that may be too wide."]}, "run_times": {"this_property": ["Our DFT code, HSE06 single point with band energies (18 atoms, 48 k-points, bands at 3 k-points): 3.0 min on 16 vCPUs (Intel Xeon)."]}}